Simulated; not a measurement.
{"formula": "CuBS2", "space_group": "I-42d", "property": "point defect", "of": {"defect": "Cu vacancy"}, "method": {"name": "HSE06 supercell at one k-point, with the atoms held where r²SCAN left them after a search in PBEsol, and corrected for its size", "program": "VASP 6.6.1, with our DFT code for the band gap and the permittivities, and pydefect 0.10.1 for the correction", "known_error": "This sort of defect wasn't checked systematically, but donors' levels deeper than 0.1 eV were 0.3 eV from measured ones on average, and anion vacancies' 0.5 eV."}, "notes": ["Charges from +1 to −1 were calculated, in a supercell of 64 atoms whose images lie 10.0 Å apart. There, at one mean-value k-point, away from Γ, VASP relaxed six defect structures with PBEsol, and then, with r²SCAN, the best at each charge that the defect held. A relaxation stops, often at its first step in the second functional, once it is predicted to gain under 4 meV more in the first or 8 meV in the second, and that gain is counted. One that runs out of steps may have up to 50 meV left. The size correction (after Kumagai and Oba) uses a static permittivity of 9.0 to 9.2 by axis.", "The remaining notes are on the crystal's structure and ground state.", "r²SCAN puts Cu's and Ag's filled d levels too high, so such a compound's gap is typically 0.6 to 1.1 eV too narrow, and can close."], "caution": "Some of these results are doubtful; see the notes after them.", "values": {"host_band_gap_eV": 2.77, "stable_charges": [0, -1], "transition_levels": [{"charges": "0/-1", "above_valence_band_eV": 0.13, "below_conduction_band_eV": 2.64, "kind": "shallow acceptor"}]}, "structure": {"cell": {"a": 4.988, "c": 9.042}, "sites": [["Cu", "4a", 0, 0, 0], ["B", "4b", 0, 0, 0.5], ["S", "8d", 0.303, 0.25, 0.125]], "relaxed_in": "r²SCAN", "starting_structure": "a calculated one from the Materials Project"}, "ground_state": {"method": "r²SCAN", "program": "our DFT code", "energy_above_hull_meV_per_atom": 0, "magnetic_order": "none"}, "notes_on_the_results": {"notes": ["VASP then ran HSE06 on two of the defect's structures and on the perfect cell, with the atoms held. Those are the states that were stable in r²SCAN or might become so, and the hybrid hasn't tested any other charge. The valence-band top is the perfect cell's highest level, moved by r²SCAN's step from its k-point to the true top, and the gap of 2.8 eV is HSE06's by our DFT code.", "As the Fermi level rises through the gap, the defect's charge goes from 0 to −1. (0/−1) is shallow: no deeper state of its hole was found, and a hydrogen-like model with a calculated band mass of 0.76 free-electron masses binds it by roughly 0.13 eV. No positive state was found to be stable in the gap.", "Counting from the valence-band top, the study from r²SCAN's energies, in the same gap, has (0/−1) shallow, about 0.13 eV from the valence-band top by a hydrogen-like model.", "At a charge of −1, its 4 nearest S (at first 2.26 Å away) move about 0.05 Å inwards.", "In HSE06 some of the charge is in a band at a charge of 0, so that state is left out.", "These further numbers aren't settled. A state at a charge of 0 isn't counted, since some of the charge is in a band. If it is counted, then by HSE06's own states, at 0 and −1, (0/−1) lies 0.16 eV above the valence-band top. The energy of so spread a hole depends on the cell. At its one k-point, the perfect crystal's highest filled level lies 0.16 eV below the valence-band top, and the hole gains up to 0.15 eV by exchange with itself.", "A shallow level's depth isn't the hybrid's own, since the model takes its mass and permittivity from the study in r²SCAN. HSE06 often makes so wide a gap too narrow, by a few tenths of an eV or, in the widest, by over 2 eV, so levels may lie further from one edge or both than is given, and one just inside the true gap may be missed."]}, "run_times": {"this_property": ["Our DFT code, r²SCAN single point (8 atoms, 75 k-points): 4 s on 4 vCPUs (AMD EPYC).", "Our DFT code, HSE06 single point with band energies (8 atoms, 75 k-points, bands at 2 k-points): 20 s on 16 vCPUs (AMD EPYC).", "Our DFT code, r²SCAN single point with band energies (8 atoms, 6×6×6 k-mesh, bands at 4 k-points): 6 s on 4 vCPUs (AMD EPYC).", "Our DFT code, r²SCAN DFPT Γ-point phonons, permittivity and Born charges with their ground state (8 atoms, 128 k-points, 128-point k-mesh for the density and further k-points of its own for the field's response): 12 s on 16 vCPUs (AMD EPYC).", "pydefect, finite-size charge corrections, 6 runs: 2 to 3 s each on 4 vCPUs, summing to 17 s.", "Its runs, timed or not, include those on the perfect crystal, and the semilocal search for the defect's structures."]}}